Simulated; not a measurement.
{"material": "amorphous SiO₂/largely crystalline HfO₂ with an oxide layer of Sm, at 10.9×10¹⁴ cations/cm²", "family": "thinner and thicker dipole layers between amorphous silica and largely crystalline hafnia", "design": {"dopant": "Sm", "codopant": null, "share": 50, "cations": 12}, "added_cations_1e14_per_cm2": {"Sm": 10.88}, "method": "Learned potentials made this structure. NEP89 quenched the two films, and PET-MAD relaxed them, and then, with every mass set to 25 u, melted the middle of the stack at 5000 K, held it at 3200 K for 4.5 ps, cooled it to 1400 K in 9 ps and then to 100 K, and relaxed it. r²SCAN in our DFT code at 500 eV (PAW, Γ point, dipole correction) then relaxed it for up to 12 steps, towards 0.12 eV/Å. Atoms tagged 0 stayed where the potentials put them, and those tagged 2 moved as one body. The undoped stacks' and crystalline oxides' values were calculated beforehand in our DFT code, with the same PAW files. A threshold shift is the vacuum step of a blank, which is the same stack with a layer of HfO₂, less this stack's. The learned potential is poor for open 4f shells, so it melted Y in place of Sm, and only the DFT relaxation tells the two apart. There Sm is trivalent, with its 4f electrons held in the core, so their levels are left out of the gap. The blank's layer has as many cations as this one. What HSE06 adds to the blank is taken from a blank with eight. No cell was tested for whether bonds still join the silica to the hafnia.", "check_against_measurements": "At this dose the method failed its check. With La, Al and Y, mean shifts from the blank were 0.37 V off, where predicting no shift gives 0.29, though the three came out in the measured order. From the stack with no layer, which wasn't the check's zero, they were 0.20 V off. The measured values were interpolated or scaled from other doses, and the other elements and quantities are unchecked at this one. No measured shift was compared for Sm.", "limits": "There is no silicon channel, gate metal or fixed charge, and the layer was put at the interface by hand. The potentials have no explicit long-range electrostatics. PET-MAD's energies favour large dipoles more than r²SCAN's do, so it probably exaggerates differences between layers. The slab's free faces can set its gap. The melt's height is fixed by an assumed volume for each oxide, which the added thickness mostly repeats.", "note": "This is one small glass. Its step scatters from glass to glass by 0.6 to 1.2 V, depending on the layer, so only the mean of many is a prediction. A state's shares are as our DFT code divides it among the atoms, and another division would give other shares.", "caution": "Some of these results are doubtful; see the notes after them.", "zero_of_the_shifts": "The blank only adds HfO₂ to HfO₂, which should shift nothing, yet its vacuum step lies 0.41 ± 0.05 V from that of the stack with no layer, for an unknown cause. So the zero of these shifts is unsure by about that much, and those from the blank were mostly more negative than the measured ones.", "threshold_shift_of_all_cells_V": {"mean": -0.687, "standard_error": 0.083, "cells": 125, "mean_from_the_stack_with_no_layer": -0.275}, "r2SCAN": {"vacuum_step_hafnia_less_silica_eV": 0.046, "slab_gap_eV": 3.863, "highest_filled_state_shares": {"Si": 0.0, "O": 0.95, "Hf": 0.05, "Sm": 0.0}, "lowest_empty_state_shares": {"Si": 0.11, "O": 0.62, "Hf": 0.02, "Sm": 0.26}, "threshold_shift_V": -2.274, "largest_force_left_eV_per_angstrom": 0.328, "dopants": {"Sm": {"effective_coordination_number": 5.6, "oxygen_bond_angstrom": 2.331, "share_of_its_oxygens_on_Si": 0.37, "share_of_its_oxygens_on_Hf": 0.61}}, "Si_O_Si_bridges": 41, "oxygens_on_one_Si": 14, "O_O_bonds": 0}, "structure_from_the_learned_potentials": {"cell_angstrom": [10.5, 10.5, 31.0], "elements": "Si O O O O O O Si O Si O O Si O Si Si O O O O O O O Si O Si Si Si O Si O O Si O Si O O O Si Si O O O O O O Si Si O O O O O O Si Si O O O O O Si Si O O O O Si O Si O Si O Hf Hf O Hf Hf Hf O O Hf Hf O O Hf Hf O Hf O O O O O O O Hf O Hf Hf O O O Hf O O O O O O Hf O O Hf O O O Hf O O O Hf O O O Hf O Hf O O O O O O O Hf Hf O Hf Hf O O O O O Sm O O Sm Sm O O Sm O Sm Sm O O Sm O O Sm Sm O O Sm O O Sm O O O Sm O", "tags": "000101010101000101100110101010011100000101101001111000110010110010111110122221212221221211212122211112212211221111111222222112211121212112212111111111111111111111111111111111", "positions_angstrom": [[4.192, 7.309, 6.501], [10.113, 2.678, 7.177], [5.676, 0.878, 5.379], [4.6, 2.45, 13.733], [7.445, 2.252, 6.884], [6.777, 8.624, 15.366], [2.158, 2.069, 6.655], [6.738, 9.855, 14.315], [2.629, 6.923, 6.273], [0.301, 0.78, 11.917], [1.363, 6.406, 8.602], [2.326, 5.615, 11.025], [7.486, 5.762, 8.835], [6.693, 7.176, 8.722], [5.198, 10.013, 6.198], [8.286, 0.328, 9.999], [8.448, 8.192, 6.634], [7.741, 5.579, 10.428], [4.804, 6.498, 18.118], [10.499, 6.681, 6.234], [5.989, 3.708, 5.511], [3.54, 3.341, 10.575], [1.063, 7.882, 10.635], [3.377, 1.341, 7.451], [0.671, 9.739, 12.461], [1.363, 6.176, 6.974], [0.692, 7.018, 16.916], [5.959, 2.256, 6.261], [5.316, 0.124, 14.681], [1.162, 3.162, 7.337], [6.44, 9.789, 7.219], [8.566, 5.41, 12.866], [1.136, 6.323, 10.18], [9.446, 0.4, 11.115], [8.837, 1.728, 7.482], [5.156, 6.067, 6.142], [8.263, 9.516, 9.037], [6.666, 4.734, 7.881], [5.213, 7.354, 9.339], [8.03, 1.866, 15.374], [4.788, 8.552, 5.595], [4.611, 0.181, 12.106], [4.721, 5.916, 10.03], [4.737, 2.256, 7.361], [6.818, 0.318, 10.688], [1.644, 3.34, 8.893], [6.424, 5.077, 6.287], [5.818, 9.788, 11.462], [6.649, 9.274, 12.792], [2.777, 0.605, 13.989], [0.029, 1.684, 13.206], [8.926, 6.031, 8.152], [8.643, 1.626, 9.089], [3.774, 10.405, 6.867], [4.301, 0.898, 13.566], [8.914, 6.102, 11.464], [4.245, 7.67, 8.098], [7.83, 5.786, 5.786], [5.302, 8.561, 10.489], [1.404, 4.589, 6.65], [0.946, 7.369, 13.258], [0.296, 8.169, 12.031], [8.938, 6.659, 6.641], [8.978, 0.225, 6.869], [7.982, 0.389, 14.577], [2.813, 1.052, 8.948], [10.304, 5.558, 10.756], [2.392, 2.321, 9.933], [1.42, 1.582, 11.022], [3.812, 4.938, 11.011], [9.228, 7.711, 11.755], [8.029, 9.513, 7.427], [6.248, 2.141, 20.467], [9.54, 1.277, 25.194], [4.292, 9.11, 24.093], [0.793, 7.671, 25.618], [6.041, 1.275, 25.195], [10.103, 3.858, 17.525], [9.54, 6.526, 25.193], [2.917, 6.779, 20.153], [2.542, 7.993, 23.801], [7.79, 9.113, 24.097], [2.541, 6.523, 25.19], [5.264, 4.106, 19.154], [0.788, 5.23, 25.56], [0.791, 3.859, 24.092], [6.663, 5.446, 18.266], [7.786, 5.233, 25.567], [2.552, 0.12, 21.456], [0.791, 9.274, 21.957], [7.792, 2.425, 25.62], [2.351, 9.293, 19.812], [6.041, 2.745, 23.805], [2.598, 3.838, 19.807], [7.792, 7.674, 25.621], [4.29, 7.671, 25.619], [7.789, 3.863, 24.095], [4.288, 4.281, 21.92], [7.904, 8.639, 19.617], [5.719, 0.003, 21.283], [9.553, 2.528, 15.68], [2.541, 2.743, 23.8], [4.289, 2.422, 25.619], [4.138, 2.28, 19.649], [7.786, 10.484, 25.569], [9.529, 0.024, 23.61], [8.045, 3.957, 17.966], [7.688, 7.33, 18.057], [0.793, 2.421, 25.618], [2.536, 0.019, 23.608], [2.489, 5.212, 21.41], [5.955, 8.493, 20.195], [1.512, 3.532, 16.906], [6.158, 4.148, 21.174], [7.747, 9.849, 21.597], [0.923, 1.298, 21.797], [1.085, 4.151, 14.127], [0.791, 9.109, 24.092], [9.54, 7.998, 23.805], [6.036, 0.022, 23.609], [0.788, 10.48, 25.562], [4.291, 3.86, 24.092], [2.538, 5.269, 23.608], [1.291, 0.201, 16.172], [4.716, 0.17, 19.465], [6.041, 6.523, 25.194], [6.035, 5.272, 23.607], [4.152, 8.23, 19.315], [10.374, 4.42, 19.435], [9.291, 7.433, 20.505], [4.291, 10.48, 25.565], [2.128, 6.381, 16.567], [6.042, 7.996, 23.806], [4.094, 1.4, 21.604], [9.528, 5.273, 23.608], [0.729, 2.691, 20.267], [9.678, 0.227, 21.558], [9.54, 2.747, 23.805], [2.541, 1.274, 25.192], [0.798, 7.929, 20.378], [4.29, 5.229, 25.564], [9.248, 1.952, 20.73], [4.196, 9.324, 21.934], [0.864, 3.956, 21.897], [4.225, 8.957, 17.413], [8.367, 7.209, 16.007], [7.881, 3.92, 22.053], [10.266, 1.95, 18.393], [5.389, 0.345, 17.322], [9.392, 5.379, 21.303], [4.186, 2.16, 17.654], [10.025, 5.829, 16.858], [1.488, 2.134, 15.151], [2.188, 1.331, 19.627], [7.988, 1.872, 18.92], [1.003, 10.463, 18.247], [0.875, 6.444, 21.648], [0.724, 7.854, 18.3], [5.659, 4.226, 14.203], [0.056, 8.055, 15.815], [6.712, 5.779, 16.036], [1.722, 9.167, 14.601], [9.607, 3.66, 13.58], [4.107, 5.052, 15.473], [7.516, 2.988, 14.303], [4.826, 7.314, 16.032], [3.388, 7.823, 14.519], [7.146, 5.617, 20.219], [2.498, 5.818, 13.997], [9.894, 9.794, 19.734], [4.314, 5.068, 12.551], [7.145, 1.666, 16.691], [3.295, 4.632, 17.588], [7.323, 10.317, 18.63]]}, "structure_after_r2SCAN": {"cell_angstrom": [10.5, 10.5, 31.0], "elements": "Si O O O O O O Si O Si O O Si O Si Si O O O O O O O Si O Si Si Si O Si O O Si O Si O O O Si Si O O O O O O Si Si O O O O O O Si Si O O O O O Si Si O O O O Si O Si O Si O Hf Hf O Hf Hf Hf O O Hf Hf O O Hf Hf O Hf O O O O O O O Hf O Hf Hf O O O Hf O O O O O O Hf O O Hf O O O Hf O O O Hf O O O Hf O Hf O O O O O O O Hf Hf O Hf Hf O O O O O Sm O O Sm Sm O O Sm O Sm Sm O O Sm O O Sm Sm O O Sm O O Sm O O O Sm O", "tags": "000101010101000101100110101010011100000101101001111000110010110010111110122221212221221211212122211112212211221111111222222112211121212112212111111111111111111111111111111111", "positions_angstrom": [[4.192, 7.309, 6.501], [10.113, 2.678, 7.177], [5.676, 0.878, 5.379], [4.117, 2.243, 13.831], [7.445, 2.252, 6.884], [6.537, 8.416, 15.168], [2.158, 2.069, 6.655], [6.606, 9.67, 14.164], [2.629, 6.923, 6.273], [0.327, 0.681, 11.914], [1.363, 6.406, 8.602], [2.307, 5.527, 10.986], [7.486, 5.762, 8.835], [6.693, 7.176, 8.722], [5.198, 10.013, 6.198], [8.298, 0.33, 9.993], [8.448, 8.192, 6.634], [7.71, 5.49, 10.41], [4.69, 6.294, 17.963], [10.499, 6.681, 6.234], [5.989, 3.708, 5.511], [3.562, 3.293, 10.501], [1.02, 7.791, 10.623], [3.377, 1.341, 7.451], [0.581, 9.609, 12.355], [1.363, 6.176, 6.974], [0.45, 6.797, 16.652], [5.959, 2.256, 6.261], [5.193, -0.031, 14.447], [1.162, 3.162, 7.337], [6.44, 9.789, 7.219], [8.506, 5.448, 12.905], [1.093, 6.244, 10.172], [9.431, 0.426, 11.115], [8.837, 1.728, 7.482], [5.156, 6.067, 6.142], [8.263, 9.516, 9.037], [6.666, 4.734, 7.881], [5.213, 7.354, 9.339], [7.784, 1.653, 15.188], [4.788, 8.552, 5.595], [4.631, 0.277, 11.884], [4.707, 5.906, 9.98], [4.737, 2.256, 7.361], [6.812, 0.353, 10.608], [1.644, 3.34, 8.893], [6.424, 5.077, 6.287], [5.805, 9.809, 11.333], [6.592, 9.181, 12.615], [2.655, 0.235, 13.6], [0.112, 1.51, 13.237], [8.926, 6.031, 8.152], [8.643, 1.626, 9.089], [3.774, 10.405, 6.867], [4.144, 0.706, 13.376], [8.852, 6.048, 11.46], [4.245, 7.67, 8.098], [7.83, 5.786, 5.786], [5.255, 8.594, 10.396], [1.404, 4.589, 6.65], [0.643, 7.215, 13.206], [0.157, 8.082, 11.958], [8.938, 6.659, 6.641], [8.978, 0.225, 6.869], [7.874, 0.127, 14.512], [2.813, 1.052, 8.948], [10.261, 5.48, 10.765], [2.375, 2.294, 9.93], [1.4, 1.541, 10.992], [3.82, 4.884, 10.927], [9.099, 7.679, 11.58], [8.029, 9.513, 7.427], [5.912, 1.79, 20.24], [9.241, 0.788, 24.964], [3.993, 8.622, 23.863], [0.495, 7.183, 25.387], [5.742, 0.786, 24.964], [9.923, 3.573, 17.293], [9.241, 6.038, 24.962], [2.773, 6.206, 19.793], [2.243, 7.505, 23.57], [7.491, 8.624, 23.866], [2.243, 6.034, 24.96], [5.008, 3.816, 18.943], [0.489, 4.742, 25.329], [0.492, 3.371, 23.861], [6.481, 5.173, 18.094], [7.487, 4.744, 25.336], [2.26, -0.298, 21.258], [0.466, 8.888, 21.748], [7.493, 1.937, 25.39], [2.061, 8.846, 19.65], [5.743, 2.257, 23.574], [2.335, 3.4, 19.663], [7.494, 7.186, 25.39], [3.992, 7.183, 25.388], [7.491, 3.374, 23.864], [3.981, 3.808, 21.701], [7.65, 8.332, 19.33], [5.423, -0.399, 21.095], [9.218, 2.399, 15.566], [2.242, 2.254, 23.569], [3.99, 1.934, 25.388], [3.859, 1.896, 19.46], [7.487, 9.995, 25.338], [9.23, -0.465, 23.379], [7.856, 3.731, 17.811], [7.53, 6.989, 17.781], [0.495, 1.933, 25.388], [2.238, -0.47, 23.378], [2.202, 4.792, 21.218], [5.732, 8.172, 19.937], [1.339, 3.416, 16.8], [5.847, 3.819, 20.967], [7.46, 9.548, 21.304], [0.652, 0.905, 21.586], [0.981, 3.972, 13.999], [0.493, 8.621, 23.862], [9.241, 7.509, 23.575], [5.738, -0.466, 23.378], [0.489, 9.992, 25.331], [3.992, 3.372, 23.861], [2.239, 4.78, 23.377], [1.418, 0.162, 15.994], [4.444, -0.221, 19.266], [5.742, 6.035, 24.963], [5.736, 4.783, 23.376], [3.884, 7.898, 19.146], [10.217, 4.096, 19.204], [8.976, 7.099, 20.298], [3.993, 9.992, 25.334], [1.925, 6.442, 16.119], [5.743, 7.508, 23.575], [3.81, 0.957, 21.423], [9.23, 4.784, 23.377], [0.47, 2.285, 20.035], [9.395, -0.136, 21.345], [9.242, 2.259, 23.575], [2.242, 0.785, 24.961], [0.443, 7.555, 20.179], [3.992, 4.741, 25.333], [9.014, 1.615, 20.527], [3.91, 8.848, 21.673], [0.585, 3.554, 21.68], [3.78, 8.64, 17.238], [8.184, 6.889, 15.599], [7.544, 3.453, 21.817], [10.061, 1.645, 18.155], [5.1, 0.013, 17.07], [9.095, 4.965, 21.066], [3.872, 1.829, 17.471], [9.897, 5.528, 16.433], [1.918, 2.117, 15.001], [1.936, 0.91, 19.442], [7.709, 1.573, 18.699], [0.781, 10.08, 17.964], [0.656, 6.089, 21.427], [0.509, 7.318, 18.17], [5.505, 4.006, 14.18], [-0.244, 8.05, 15.839], [6.492, 5.428, 15.802], [1.633, 8.959, 14.544], [9.488, 3.444, 13.472], [3.824, 4.8, 15.393], [7.298, 2.625, 13.974], [4.622, 7.072, 15.812], [3.383, 7.681, 14.121], [6.865, 5.309, 20.059], [2.359, 5.669, 13.761], [9.593, 9.446, 19.508], [4.335, 4.944, 12.442], [6.786, 1.543, 16.426], [3.021, 4.611, 17.726], [7.086, 9.955, 18.239]]}, "notes_on_the_results": {"known_limit": "Where our DFT code holds a lanthanide's 4f shell in the core, it uses pslibrary's PAW files with an added f projector. That projector was set by agreement with VASP, so a repeat in VASP isn't wholly independent. "}, "run_times": ["melt and quench of 2 cells with the learned potential PET-MAD, 64 runs (174 atoms): 2,109 to 6,602 s each on 4 vCPUs (AMD EPYC, Intel Xeon).", "r²SCAN relaxation in our DFT code, 126 runs (174 atoms): 210 to 1,578 s each on 16 vCPUs (AMD EPYC, Intel Xeon).", "HSE06 single point in our DFT code, 4 runs (174 atoms): 785 to 1,140 s each on 16 vCPUs (AMD EPYC, Intel Xeon)."]}